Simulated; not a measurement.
{"material": "amorphous Co₆₆Fe₂₂B₁₂", "nominal_atomic_percent": {"B": 12.0, "Co": 66.0, "Fe": 22.0}, "how_its_cells_were_made": "The learned potential PET-OMat-S 1.0 cooled 4 melts of about 100 atoms (starting temperature 2700 to 2900 K) at 74 to 81 K/ps, with its pressure corrected to DFT's, to 45% of their starting temperature, and then to 300 K in a few ps. VASP, in r²SCAN at one k-point, with collinear spin from a ferromagnetic start, then relaxed each glass's atoms and volume at 0 K. So fast a quench leaves more disorder than a real glass has, and the composition may really crystallise or unmix.", "cell": "Number 4 of 4. One cell's values scatter about the glass's.", "atoms_in_the_cell": {"B": 12, "Co": 66, "Fe": 22}, "structure": {"method": "A learned potential's quench, relaxed in r²SCAN by VASP.", "cubic_cell_side_angstrom": 10.166, "positions_angstrom": {"B": [[3.26, 7.74, 3.85], [10.09, 2.28, 1.03], [3.54, 4.29, 1.72], [7.94, 8.67, 3.87], [9.58, 3.23, 8.84], [1.88, 10.04, 5.48], [7.11, 0.14, 0.57], [8.67, 5.07, 1.47], [3.08, 9.49, 1.33], [0.98, 4.67, 5.05], [1.92, 8.26, 8.06], [0.91, 2.82, 4.97]], "Co": [[6.59, 3.24, 3.83], [5.31, 4.26, 9.65], [4.82, 7.48, 5.09], [7.87, 3.75, 10.1], [5.57, 3.16, 7.61], [3.82, 5.76, 3.12], [8.63, 1.02, 1.48], [4.26, 3.04, 3.08], [2.95, 7.58, 1.8], [0.11, 4.16, 0.46], [2.01, 2.76, 1.51], [4.34, 6.06, 0.75], [9.4, 5.66, 5.01], [8.36, 9.36, 5.71], [7.4, 7.03, 4.86], [2.27, 8.0, 5.64], [4.33, 2.45, 0.66], [9.04, 1.29, 6.66], [3.21, 2.53, 8.28], [7.03, 5.94, 0.68], [7.86, 7.32, 9.18], [0.13, 7.6, 8.66], [6.97, 5.23, 8.32], [7.45, 4.58, 5.93], [0.47, 9.15, 6.69], [5.29, 1.15, 3.88], [9.46, 9.62, 2.96], [1.91, 9.32, 3.43], [4.53, 9.05, 2.89], [3.23, 0.98, 2.48], [1.01, 2.21, 9.5], [9.25, 5.29, 8.44], [8.35, 7.36, 2.37], [7.92, 3.03, 7.76], [4.93, 9.17, 7.09], [8.46, 3.19, 2.2], [3.75, 8.66, 9.5], [9.99, 3.75, 6.61], [1.19, 1.62, 7.01], [5.33, 6.83, 8.96], [4.55, 3.45, 5.44], [6.88, 9.65, 2.48], [6.8, 2.14, 5.75], [3.79, 9.72, 5.01], [2.63, 1.66, 4.7], [7.72, 5.25, 3.3], [2.78, 0.72, 10.03], [10.15, 4.89, 2.89], [1.85, 5.48, 1.5], [5.94, 7.02, 2.88], [2.17, 3.95, 3.62], [3.67, 4.91, 7.81], [0.53, 7.76, 2.15], [5.47, 5.68, 6.63], [1.48, 8.56, 0.19], [5.04, 0.15, 0.85], [8.91, 7.06, 6.82], [5.76, 4.42, 1.9], [8.8, 1.22, 9.3], [4.63, 1.28, 6.31], [5.65, 5.23, 4.38], [2.84, 4.2, 9.98], [6.39, 1.91, 1.85], [0.35, 2.12, 3.08], [4.67, 0.82, 8.68], [6.8, 0.59, 7.38]], "Fe": [[8.63, 9.29, 8.04], [2.79, 10.09, 7.41], [9.95, 7.95, 4.66], [6.02, 8.11, 0.86], [6.37, 9.29, 9.09], [3.67, 7.27, 7.35], [6.68, 7.73, 7.02], [2.35, 3.58, 6.29], [1.08, 6.23, 6.75], [6.19, 9.41, 4.92], [0.94, 0.37, 1.4], [3.25, 5.64, 5.41], [1.53, 6.47, 3.86], [8.95, 3.2, 4.59], [0.16, 0.65, 4.82], [7.93, 1.06, 3.94], [2.36, 6.52, 9.38], [0.7, 10.14, 8.84], [9.79, 6.46, 0.42], [8.9, 8.96, 0.46], [6.47, 1.93, 9.61], [1.26, 4.28, 8.37]]}}, "density": {"method": "The volume that VASP's r²SCAN gave after the learned potential's quench.", "known_error": "Against 31 measured amorphous metals it was 3% high on average, and its root-mean-square error in a change was 9%.", "g_per_cm3": 8.3}}